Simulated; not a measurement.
{"formula": "AgAlGeSe4", "space_group": "I-4", "property": "Raman spectrum", "method": {"name": "harmonic modes at Γ, from force constants by displacements in r²SCAN+rVV10, and Born charges and Raman tensors by perturbation theory in r²SCAN, with Placzek's formula for a powder's areas at 532 nm and 300 K, off resonance", "program": "The DFT code, with our own scripts for the modes, their symmetries and their areas", "known_error": "In our tests on 40 insulators, half of 110 measured Raman lines were met within 1.4%, and nine in ten within 7%; the line of largest area was the one that is measured strongest in 8 of 10 crystals (whose spectra we took from memory), and no efficiency was set against a measured one."}, "notes": ["Strongest means of largest area. Widths aren't calculated, and a narrow line may stand taller.", "Only a few kinds of bond are examined in naming a mode's motion, so it may also stretch others.", "The remaining notes are on the crystal's structure and ground state.", "r²SCAN+rVV10 puts Cu's and Ag's filled d levels too high, so such a compound's gap is typically 0.6 to 1.1 eV too narrow, and can close."], "caution": "Some of these results are doubtful; see the notes after them.", "values": {"lines_allowed_by_symmetry": 13, "strongest_line_cm-1": 178, "strongest_line_percent_of_area": 24, "strongest_line_efficiency_1e-9_per_cm_per_sr": 3900, "total_efficiency_1e-9_per_cm_per_sr": 16000, "lines": [{"frequency_cm-1": 50, "symmetry": "E", "area_percent_of_strongest": 58, "kinetic_energy_and_motion": "Se 50%, Ag 45%"}, {"frequency_cm-1": 67, "symmetry": "B", "area_percent_of_strongest": 2, "kinetic_energy_and_motion": "Ag 61%, Se 21%, Ge 16%"}, {"frequency_cm-1": 114, "symmetry": "E", "area_percent_of_strongest": 76, "kinetic_energy_and_motion": "Se 63%, Ge 26%"}, {"frequency_cm-1": 134, "symmetry": "B", "area_percent_of_strongest": 7, "kinetic_energy_and_motion": "Se 83%"}, {"frequency_cm-1": 135, "symmetry": "A", "area_percent_of_strongest": 33, "kinetic_energy_and_motion": "Se 100%"}, {"frequency_cm-1": 151, "symmetry": "E", "area_percent_of_strongest": 5, "kinetic_energy_and_motion": "Se 67%, Ag 29%"}, {"frequency_cm-1": 167, "symmetry": "B", "area_percent_of_strongest": 23, "kinetic_energy_and_motion": "Se 74%"}, {"frequency_cm-1": 178, "symmetry": "A", "area_percent_of_strongest": 100, "kinetic_energy_and_motion": "Se 100%"}, {"frequency_cm-1": 211, "symmetry": "A", "area_percent_of_strongest": 100, "kinetic_energy_and_motion": "Se 100%"}, {"frequency_cm-1": 266, "symmetry": "E", "area_percent_of_strongest": 8, "kinetic_energy_and_motion": "Ge 56%, Se 44%; stretches Ge–Se"}, {"frequency_cm-1": 276, "symmetry": "B", "area_percent_of_strongest": 3, "kinetic_energy_and_motion": "Se 46%, Ge 43%; stretches Ge–Se"}, {"frequency_cm-1": 304, "symmetry": "B", "area_percent_of_strongest": "<1", "kinetic_energy_and_motion": "Al 69%, Ge 15%, Se 15%; stretches Al–Se"}, {"frequency_cm-1": 365, "symmetry": "E", "area_percent_of_strongest": 3, "kinetic_energy_and_motion": "Al 82%, Se 16%; stretches Al–Se"}], "optical_modes_by_where_symmetry_allows_them": {"Raman": "3A", "Raman and infrared": "5B + 5E"}, "mean_electronic_permittivity": 7.11}, "structure": {"cell": {"a": 5.79, "c": 10.365}, "sites": [["Ag", "2a", 0, 0, 0], ["Al", "2c", 0, 0.5, 0.25], ["Ge", "2b", 0, 0, 0.5], ["Se", "8g", 0.223, 0.2377, 0.6389]], "relaxed_in": "r²SCAN+rVV10", "starting_structure": "a calculated one, made by putting other elements into a structure from the Materials Project or the Crystallography Open Database and relaxing it with the learned potential PET-OMat"}, "ground_state": {"method": "r²SCAN+rVV10", "program": "dft", "energy_above_hull_meV_per_atom": 0, "magnetic_order": "none"}, "notes_on_the_results": {"notes": ["The line at 211 cm⁻¹ is 100% as strong as the strongest, so a small error could make them change places.", "In the vibration at 178 cm⁻¹, with the largest move of an atom taken as 0.1 Å, the first-order changes of length include +0.04 Å for Ge–Se (2.37 Å long), +0.06 Å for Al–Se (2.41 Å long) and −0.08 Å for Ag–Se (2.64 Å long).", "With a least direct gap of only 1.95 eV in r²SCAN+rVV10, the Raman strengths are rough, and in our test a gap of 1.2 eV gave ZnO the wrong strongest line. They grow fast as a gap narrows, so any error in the gap shows in them, and a laser of 2.33 eV that is near the real gap, or above it, gives other strengths, by resonance.", "Polar modes are given at their transverse frequencies, with only the Raman area that is scattered within about 15 cm⁻¹ of those. Their longitudinal and oblique waves scatter at other frequencies, up to 383 cm⁻¹, and are left out of the lines, the total and the shares.", "A separate calculation of its harmonic spectrum, by frozen waves, found no imaginary mode at its own wavevectors."]}, "run_times": {"this_property": ["r²SCAN+rVV10 finite-difference Γ-point phonons with their ground state (7 atoms, 5×5×5 k-mesh): 47 s on 16 vCPUs (AMD EPYC).", "r²SCAN DFPT permittivity and Born charges with their ground state (7 atoms, 5×5×5 k-mesh, further k-points of its own for the field's response): 2.6 min on 4 vCPUs (Intel Xeon Platinum 8488C).", "r²SCAN DFPT Raman tensors and χ⁽²⁾ with their ground state (7 atoms, 4×4×4 k-mesh, further k-points of its own for the field's response): 7.5 min on 16 vCPUs (Intel Xeon).", "Together these used 2.4 vCPU-hours."]}}